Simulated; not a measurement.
{"formula": "Li4Ba2TlBi3", "space_group": "P-4m2", "property": "Bader charges", "method": {"name": "r²SCAN+rVV10, with Bader's analysis of the density", "program": "our DFT code", "known_error": "In our tests on over 100 crystals, our DFT code's and VASP's mean charges of an element differed by 0.01 e in the median, and by about 0.3 e at most, in perchlorates, where our DFT code's match a calculation with all the electrons."}, "notes": ["Sites are numbered by element in the order of the structure's list, and are given only where an element's atoms differ by 0.05 e or more.", "A Bader charge is not an oxidation state: in a salt it's usually smaller, and in an alloy it also counts how the atoms share the space.", "Our own script averages the atoms' charges, and gives any maximum of the density on a bond between two like atoms of a non-metal or metalloid to those atoms.", "Electrons between the atoms, as in an electride, count as an atom's unless the density has a maximum there.", "The values leave out spin–orbit coupling."], "caution": "The crystal's structure or ground state is in some doubt; see the notes after the results.", "values": {"mean_charges_e": {"Li": 0.85, "Ba": 1.26, "Tl": -0.56, "Bi": -1.79}, "charges_of_unlike_sites_e": {"Bi1": -1.33, "Bi2": -2.01}, "mean_basin_volumes_Å3": {"Li": 4.0, "Ba": 30.5, "Tl": 38.9, "Bi": 54.3}}, "structure": {"cell": {"a": 4.901, "c": 11.609}, "sites": [["Li", "1a", 0, 0, 0], ["Li", "1b", 0.5, 0.5, 0], ["Li", "2g", 0, 0.5, 0.3682], ["Ba", "2g", 0, 0.5, 0.7648], ["Tl", "1c", 0.5, 0.5, 0.5], ["Bi", "1d", 0, 0, 0.5], ["Bi", "2g", 0, 0.5, 0.132]], "relaxed_in": "r²SCAN+rVV10", "starting_structure": "a calculated one from the Alexandria database"}, "ground_state": {"method": "r²SCAN+rVV10", "program": "our DFT code", "energy_above_hull_meV_per_atom": 49, "magnetic_order": "ferromagnetic", "kind_of_order_is_decided_in_this_method": false}, "notes_on_the_results": {"notes": ["The remaining notes are on the crystal's structure and ground state.", "The magnetic order is undecided, since no order with opposed spins was tried. DFT often gives a metal weak moments that the real one lacks, so this one's may not be real."]}, "run_times": {"this_property": ["Our DFT code, r²SCAN+rVV10 single point with Bader charges, 2 runs (10 atoms, 294 k-points, spin-polarised): 57 to 61 s each on 16 vCPUs (Intel Xeon)."]}}